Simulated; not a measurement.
{"formula": "WFeCo2", "space_group": "Fm-3m", "property": "orbital make-up of the electronic states", "method": {"name": "r²SCAN, with Löwdin's projections of the states", "program": "our DFT code", "known_error": "In our tests on 61 crystals, our DFT code and VASP agreed within 0.05 eV on a centre and 1 point on a share nine times in ten, but another choice of orbitals often changes a share by 10 to 60% of itself, and typically moves a centre by 0.1 eV, or by 0.3 for an early metal's d and 0.7 for a metal's p."}, "notes": ["Our DFT code projects the states on free atoms' orbitals, made orthogonal by Löwdin's method, and our own script averages over energy, so counts and shares are approximate.", "A shell's centre is the mean energy of the middle 80% of its filled states, over all its element's atoms, and its marks are the means around their 10% and 90% points. Its count includes its share of the bonds, so a formally empty shell has one too.", "Energies are from the Fermi level, and states are counted down to −12 eV, or −17 for W 5d. A shell may have gaps between its marks, so its centre is a mean and needn't be a level. Weight in a distant band can pull a mark far out, and the centre too.", "Densities of states are of both spins, and are converged to about 5%, except beside narrow peaks and in dips. Those at the Fermi level are averaged over about 0.1 eV, so beside a steep edge they take in its tail.", "The rest of the states lies in shells that aren't named, such as most elements' outer s, or in no orbital, as between the atoms. Most metals' empty p shells aren't projected on, so their neighbours' counts and shares take in part of that weight.", "These states are calculated without spin–orbit coupling, which would split W 5d.", "The remaining notes are on the crystal's structure and ground state.", "r²SCAN puts the magnetic metals Cr, Fe and Co too low in energy beside many of their compounds, so one that has been made can seem unstable, most of all where that element is among its competing phases.", "r²SCAN can give a metal moments that are too large, or that the real one lacks, and can choose the wrong order."], "caution": "The crystal's structure or ground state is in some doubt; see the notes after the results.", "values": {"filled_shells": {"W 5d": {"electrons_per_atom": 5.3, "centre_eV": -3.45, "lower_mark_eV": -5.8, "upper_mark_eV": -0.8}, "Fe 3d": {"electrons_per_atom": 6.6, "centre_eV": -3.74, "lower_mark_eV": -5.6, "upper_mark_eV": -1.5}, "Co 3d": {"electrons_per_atom": 7.7, "centre_eV": -3.32, "lower_mark_eV": -5.3, "upper_mark_eV": -1.7}}, "states_at_the_fermi_level_per_eV_per_atom": 0.57, "mean_states_per_eV_per_atom_in_ranges_from_the_fermi_level": {"−1.5 to 0 eV": 0.47, "−0.3 to 0 eV": 0.51, "0 to 0.3 eV": 0.73, "0 to 1.5 eV": 1.34}, "shares_at_the_fermi_level_percent": {"Fe 3d": 44, "W 5d": 26, "Co 3d": 24, "the rest": 6}, "states_at_the_fermi_level_per_eV_per_atom_of_its_element": {"W 5d": 0.59, "Fe 3d": 1.0, "Co 3d": 0.28}}, "structure": {"cell": {"a": 5.839}, "sites": [["W", "4a", 0, 0, 0], ["Fe", "4b", 0.5, 0.5, 0.5], ["Co", "8c", 0.25, 0.25, 0.25]], "relaxed_in": "r²SCAN", "starting_structure": "a calculated one from the Alexandria database"}, "ground_state": {"method": "r²SCAN", "program": "our DFT code", "energy_above_hull_meV_per_atom": 202, "magnetic_order": "ferromagnetic"}, "notes_on_the_results": {"notes": ["Within 1.5 eV of the Fermi level the density of states, per eV and atom and averaged over about 0.1 eV, is highest (2.25) at +0.90 eV. It stays above half of that from +0.38 to +1.28 eV. Within 1.5 eV of the Fermi level it is lowest (0.35) at −0.65 eV.", "The remaining notes are on the crystal's structure and ground state.", "The crystal's relaxation moved far from the starting structure.", "The crystal's relaxation began in space group I4/mmm with 4 atoms in the primitive cell, and ended within 0.03 Å of the higher symmetry of space group Fm-3m."]}, "run_times": {"this_property": ["Our DFT code, r²SCAN single point with density of states (4 atoms, 12×12×12 k-mesh, 22×22×22 k-mesh for the density of states, spin-polarised): 33 s on 16 vCPUs (Intel Xeon)."]}}